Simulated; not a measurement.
{"formula": "CrN2", "space_group": "P-6m2", "property": "refractive index and optical absorption", "method": {"name": "r²SCAN by independent particles, moved to HSE06's gap, without excitons, local fields, phonons or spin–orbit coupling", "program": "dft", "known_error": "In our tests on 54 crystals with direct gaps over 1.2 eV, it missed the refractive index measured below the gap by 3% on average, while Abbe numbers were about a quarter too high, and absorption near the edge was often only half the measured."}, "notes": ["The onsets share the error of HSE06's gap. In our tests on eight compounds of Cr, Fe, Co or Ni without moments, HSE06's gap was always wider than the measured one, by 0.5 to 2.3 eV, about as much as it lay above plain r²SCAN's."], "caution": "Some of these results are doubtful; see the notes after them.", "values": {"refractive_index_at_long_wavelengths": 4.54, "electronic_permittivity": 20.6, "refractive_index_at_589_nm": 5.21, "refractive_index_at_589_nm_by_polarisation": {"across c": 4.98, "along c": 5.76}, "birefringence_at_long_wavelengths": 0.099, "birefringence_at_589_nm": 0.774, "abbe_number": null, "onset_of_direct_absorption_at_1_per_μm_eV": 0.97, "onset_above_band_gap_eV": 0.45, "onset_of_direct_absorption_at_10_per_μm_eV": 1.51, "direct_absorption_at_589_nm_per_μm": 28, "efficiency_of_an_ideal_solar_cell_0.5_μm_thick_by_direct_absorption_percent": 11.4}, "structure": {"cell": {"a": 2.707, "c": 3.678}, "sites": [["Cr", "1a", 0, 0, 0], ["N", "2h", "1/3", "2/3", 0.3169]], "relaxed_in": "r²SCAN", "starting_structure": "a calculated one from the Alexandria database"}, "ground_state": {"method": "r²SCAN", "program": "dft", "energy_above_hull_meV_per_atom": 254, "magnetic_order": "none"}, "notes_on_the_results": {"notes": ["Every transition is moved up by 0.04 eV, which makes the least direct gap 0.97 eV, as in HSE06. The band gap in HSE06 is 0.52 eV, and without phonons nothing is absorbed between the two.", "The transition across r²SCAN's least direct gap, at H, is weak: its Kane energy 2|p|²/m is 0.80 eV, as a mean over polarisations (1.2 across c and 0.00 along c). The first transition at that point whose mean Kane energy is 1 eV or more lies 1.62 eV higher.", "Some polarisation reaches 1 per μm at 0.97 eV, and at 1.06 eV all of them do, a spread of 0.09 eV. By axis, it is first reached at 0.97 eV across c and 1.06 eV along c.", "Up to 8 eV, the mean ε₂, smoothed, has a peak of 34 at 3.3 eV.", "Light of 589 nm lies above the direct gap, so the index there is the real part of a complex one, which we haven't tested and which can change fast with the wavelength. The mean index rises by 0.5133 from 656 to 486 nm, for an Abbe number of 8.2, which doesn't count, since the crystal absorbs at or near those wavelengths.", "Sunlight (AM1.5G) offers 66.3 mA/cm² above the band gap of 0.52 eV, of which a film 500 nm thick on a mirror, with no reflection at its front, absorbs 49.4 by direct transitions. With only the radiative loss of a perfect absorber with that gap, a film's efficiency would be 11.4%. With so indirect a gap a real film also absorbs with a phonon's help, as silicon does, and could be far more efficient.", "The remaining notes are on the crystal's structure and ground state.", "Another structure of this formula, one built by analogy in space group P6_3/mmc, lies 18 meV per atom below the crystal.", "At its size, the gap in r²SCAN is typically 20 to 40% too narrow, by our tests, and can be under half the real one."]}, "run_times": {"this_property": ["HSE06 single point with band energies (3 atoms, 800 k-points, bands at 2 k-points): 9 s on 16 vCPUs (AMD EPYC).", "HSE06 single point (3 atoms, 800 k-points): 8 s on 16 vCPUs (AMD EPYC).", "r²SCAN single point with independent-particle optics, 2 runs (3 atoms, 1,690 k-points): 5 s (1 k-point for the optics, 10 empty bands) and 21 s (13 empty bands) on 4 vCPUs (AMD EPYC).", "Together these used 6.3 vCPU-minutes."]}}